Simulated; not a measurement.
{"formula": "Cs2CaPu3O12", "space_group": "P-1", "property": "magnetic ground state among collinear orders", "method": {"name": "r²SCAN+U (U = 1 eV on Pu)", "program": "dft", "known_error": "Our tests don't give its error for the magnetic order of a compound of Np or Pu, and it can choose the wrong order, or give one to a crystal that really has none."}, "notes": ["The moments are spins alone, and a site's is that within a sphere whose radius is about 0.4 of its atom's shortest bond.", "A label such as Pu2 counts that element's sites, in the structure's order.", "The values with spin–orbit coupling rest on a further run, with no atom moved and the spins started along c. All the others leave it out. A small change in an actinide's spin doesn't show that the coupling matters little.", "The moments on plutonium are the spins alone, without the orbital moment, which opposes the spin and is usually as large or larger. The real moments on plutonium, and their order, may be quite different, or they may vanish.", "With spin–orbit coupling a gap in r²SCAN+U is usually too narrow, so it needn't be nearer the real one than the gap without.", "With a U, an order of the f orbitals can distort a crystal far more than it really does."], "caution": "Some of these results are doubtful; see the notes after them.", "values": {"magnetic_order": "ferrimagnetic", "kind_of_order_is_decided_in_this_method": false, "net_moment_μB_per_formula_unit": 2.0, "magnetisation_T": 0.069, "site_moments_μB": {"Pu2": 1.77, "Pu3": 1.15, "Pu1": -1.02, "O4": -0.1, "O5": -0.05, "O1": 0.05, "O3": 0.05, "O2": -0.1, "O6": -0.06}, "with_spin_orbit": {"sizes_of_spin_moments_μB": {"Pu": {"from": 0.96, "to": 1.61}}, "net_spin_moment_μB_per_formula_unit": 1.88}, "without_it_on_the_same_k_points": {"sizes_of_spin_moments_μB": {"Pu": {"from": 1.02, "to": 1.77}}, "net_spin_moment_μB_per_formula_unit": 2.0}, "list_of_orders": [{"order": "spins opposed in all of the Pu1–Pu2 pairs at 3.98 Å, none of the Pu2–Pu3 pairs at 3.99 Å, all of the Pu1–Pu3 pairs at 4.03 Å and all of the Pu2–Pu3 pairs at 6.50 Å", "energy_meV_per_magnetic_atom": -5.7}, {"order": "the ground state's order (spins opposed in all of the Pu1–Pu2 pairs at 3.98 Å, none of the Pu2–Pu3 pairs at 3.99 Å, all of the Pu1–Pu3 pairs at 4.03 Å and none of the Pu2–Pu3 pairs at 6.50 Å)", "energy_meV_per_magnetic_atom": -5.7}, {"order": "spins opposed in half of the Pu1–Pu2 pairs at 3.98 Å, none of the Pu2–Pu3 pairs at 3.99 Å, half of the Pu1–Pu3 pairs at 4.03 Å and all of the Pu2–Pu3 pairs at 6.50 Å", "energy_meV_per_magnetic_atom": -2.6}, {"order": "spins opposed in none of the Pu1–Pu2 pairs at 3.98 Å, all of the Pu2–Pu3 pairs at 3.99 Å, all of the Pu1–Pu3 pairs at 4.03 Å and all of the Pu2–Pu3 pairs at 6.50 Å", "energy_meV_per_magnetic_atom": -0.1}, {"order": "parallel spins", "energy_meV_per_magnetic_atom": 0}]}, "structure": {"cell": {"a": 7.627, "b": 7.641, "c": 7.679, "alpha": 62.6, "beta": 63.52, "gamma": 63.11}, "sites": [["Cs", "2i", 0.3956, 0.3703, 0.3762], ["Ca", "1a", 0, 0, 0], ["Pu", "1b", 0, 0, 0.5], ["Pu", "1c", 0, 0.5, 0], ["Pu", "1d", 0.5, 0, 0], ["O", "2i", 0.0701, 0.7092, 0.6603], ["O", "2i", 0.0726, 0.6483, 0.0755], ["O", "2i", 0.0891, 0.0555, 0.6525], ["O", "2i", 0.3049, 0.3164, 0.925], ["O", "2i", 0.3207, 0.9319, 0.2907], ["O", "2i", 0.3502, 0.9236, 0.9262]], "relaxed_in": "r²SCAN+U (U = 1 eV on Pu)", "starting_structure": "a calculated one from the Alexandria database"}, "ground_state": {"method": "r²SCAN+U", "program": "dft", "energy_above_hull_meV_per_atom": 38}, "notes_on_the_results": {"notes": ["By their coarse meshes of k-points, the list's energies can be several meV off.", "The crystal's relaxation began in space group R-3m with 18 atoms in the primitive cell, and didn't keep that symmetry.", "The magnetic order is undecided, since the lowest states are too close to rank with confidence. One of them has opposed spins and no net moment, and the values are for another. Spins are opposed in all of the Pu1–Pu2 pairs at 3.98 Å and in none of the Pu2–Pu3 pairs at 3.99 Å. The pairs that O bridges at over 140° are Pu–O–Pu at 3.99 Å (142°), all parallel; and Pu–O–Pu at 4.03 Å (145°), all opposed.", "This is the lowest state found from 21 collinear starts. The list's distances and energies, per Pu, are from rougher runs with fewer k-points, on the structure relaxed from parallel spins. With the full k-points, and relaxed only where that promised a gain, this state lies 5.7 meV per Pu below parallel spins. Relaxing this order promised next to no gain, so its structure is the one to which the parallel start relaxed. The list leaves out further states, from −2.5 up.", "The electrons with a U may settle in several states, and this is the lowest that a search found in this cell. The orbitals with a U have less symmetry than the starting structure, and the atoms were free to follow. A run that starts from free atoms' orbitals, with high parallel spins, ends instead in a metal. That lies 4 meV per atom above the lowest state that a search of the orbitals finds, with both on a starting guess that a learned potential had relaxed and DFT hadn't."]}}